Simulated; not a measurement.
{"formula": "MgCoP2O7", "space_group": "C2", "property": "surface energy and band edges", "of": {"face": "(1 1 0)", "terminations": ["2 O, with Mg at 0.30 Å beneath it as cut", "2 O, with Co at 0.38 Å beneath it as cut"]}, "method": {"name": "r²SCAN+U (U = 2.3 eV on Co) on a slab", "program": "dft"}, "notes": ["The cut breaks 8.5 Co–O (2.08 to 2.33 Å) and 8.5 Mg–O (2.06 to 2.18 Å) bonds per nm², for the two new faces together.", "The slab's two sides differ, so its energy and stress are their means, and any pair of numbers is in the order of the terminations.", "With a U, the d or f electrons at a face may have several states, and no other was sought.", "The slab is bare and stoichiometric. A learned potential (PET-OMat) chose its cut.", "The remaining notes are on the crystal's structure and ground state.", "In our tests on oxides, the gap in r²SCAN with a U missed measured ones by 0.5 eV on average, and was about as often too wide as too narrow.", "r²SCAN+U can choose the wrong magnetic order, or give one to a crystal that really has none."], "caution": "Some of these results are doubtful; see the notes after them.", "structure": {"cell": {"a": 6.492, "b": 8.298, "c": 4.509, "beta": 103.4}, "sites": [["Mg", "2a", 0, 0, 0], ["Co", "2a", 0, 0.6224, 0], ["P", "4c", 0.2183, 0.3165, 0.4072], ["O", "2b", 0, 0.3363, 0.5], ["O", "4c", 0.1212, 0.8126, 0.2872], ["O", "4c", 0.2154, 0.1629, 0.2242], ["O", "4c", 0.2364, 0.4671, 0.2195]], "relaxed_in": "r²SCAN+U (U = 2.3 eV on Co)", "starting_structure": "a calculated one from the Materials Project", "slab": {"atoms": 88, "thickness_A": 20.1, "surface_cell": {"a": 5.27, "b": 9.02, "gamma": 81.8}}}, "values": {"mean_surface_energy_J_per_m2": null, "ionisation_energy_eV": null, "electron_affinity_eV": null}, "ground_state": {"method": "r²SCAN+U", "program": "dft", "energy_above_hull_meV_per_atom": 5, "magnetic_order": "antiferromagnetic"}, "notes_on_the_results": {"notes": ["As cut, the slab has an electric field inside, from a polar cut or from charge that passes between its sides, and it wasn't relaxed. Another termination of this face needn't have one. Such a field tilts a slab's levels, and makes its energy depend on its thickness. So its figures are unreliable, and none is given as a value."], "on_the_method": {"known_error": "None applies, since it gives no value."}}, "run_times": {"this_property": ["The learned potential PET-OMat, first guess at the structure, which DFT may not use (22 atoms): 8 s on 4 vCPUs (Intel Xeon).", "The learned potential PET-OMat, screening and relaxations of candidate slabs, 6 runs: from 8 s (at most 96 atoms) to 6.5 min (at most 96 atoms, 9 faces) on 16 vCPUs, summing to 23 min.", "r²SCAN+U single point, 11 runs (spin-polarised): from 16 s (22 atoms, 72 k-points) to 28 min (198 atoms, 6 k-points, cell with vacuum) on 16 vCPUs, summing to 51 min.", "r²SCAN+U single point (198 atoms, 30 k-points, spin-polarised, cell with vacuum): 99 min on 32 vCPUs (Intel Xeon).", "r²SCAN+U relaxation in a fixed cell, 7 runs (spin-polarised): from 99 s (22 atoms, 72 k-points, 9 steps) to 28 min (132 atoms, 4 k-points, cell with vacuum, 12 steps) on 16 vCPUs (Intel Xeon), summing to 71 min.", "r²SCAN+U single point with band energies (132 atoms, 9 k-points, bands at 17 k-points, spin-polarised, cell with vacuum): 7.4 min on 16 vCPUs (Intel Xeon).", "r²SCAN+U single point with band energies, 2 runs (22 atoms, 30 k-points, bands at 1 k-point, spin-polarised): 28 to 29 s each on 4 vCPUs (Intel Xeon).", "HSE06 single point with band energies (22 atoms, 30 k-points, bands at 2 k-points, spin-polarised): 75 s on 16 vCPUs (AMD EPYC).", "Together these used 93 vCPU-hours.", "These runs were for 4 cuts of its faces together."]}}